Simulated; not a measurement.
{"molecule": "W(OMe)2", "what": "How dimethoxotungsten ionises, takes up an electron and breaks into ions, in the gas", "formula": "C2H6O2W", "ligands": {"OMe": "methoxo"}, "about": "Each species is calculated as one molecule in vacuum, in its lowest form found. Molecules are chosen to fill series, and some have never been made.", "series": ["The ions of M(OMe)2, in the gas", "The ions of WX2, in the gas", "The ions of WOₙ(OMe)2, in the gas", "The ions of W(OMe)ₙ, in the gas", "Ions by the loss of OMe from M(OMe)2, in the gas", "Ions by the loss of X from WX2, in the gas", "Ions by the loss of OMe from WOₙ(OMe)2, in the gas", "Ions by the loss of OMe from W(OMe)ₙ, in the gas"], "method": {"program": "PySCF 2.15.1, with density fitting. Our own code converges most of its orbitals, by direct minimisation, moves the atoms, and does some of its sums in a faster order.", "structures": "Relaxed in ωB97X-D3(BJ) and def2-TZVP (def2-SVP on C and H past 12 atoms), with core potentials beyond Kr, and with diffuse s and p functions for an anion. Differences of its forces gave the harmonic vibrations. Hirshfeld's charges and spins rest on spherical, spin-restricted Hartree–Fock atoms in their ground configurations, with fractional fillings.", "search": "A neutral's shapes, conformers and spins were searched with the learned potential OrbMol-v2, and then with DFT. Each ion was relaxed in its likely spins, first in def2-SVP, from the neutral's structure, from forms that the potential proposed and, with up to 8 atoms, from stretched and bent ones. It's the lowest form that any start reached, even if its bonds changed. Other isomers weren't searched for, and may lie lower.", "energies": "Differences of single points on those structures, with all electrons and scalar relativity (X2C), in x2c-TZVPPall with diffuse s, p and d functions (on H, x2c-TZVPall with a diffuse s). Each electronic state is the lowest found in ωB97X-D3(BJ), and the other methods start from it. Open shells are unrestricted, and so is a singlet where that was found to lower it. The main method is ωB97M-V, whose VV10 term is added after convergence, and B2GP-PLYP is a double hybrid. Each species has the spin that is lowest in ωB97M-V, unless all three other functionals put another lower. PBE0, and r²SCAN more so, tend to spread a hole or an extra electron too widely, which makes such ions too stable. An anion counts only if it holds its electron, in ωB97M-V and at its own structure, since the energy of one that doesn't depends on the basis.", "CCSD(T)": "On BHandHLYP's determinant of the same state, in x2c-QZVPPall with diffuse s to f functions (on H, x2c-TZVPPall with diffuse s and p). The empty orbitals are cut to the natural ones with fillings over about 10⁻⁴, and MP2 adds the rest. The valence is correlated, with the outer core of groups 1 to 12 and the filled d shell of groups 13 and 14. It isn't extrapolated to a complete basis.", "shared_terms": "Every method's value includes the same spin–orbit shift, from two-component X2C with Boettger's screening, in a split-valence basis, with 30% exact and 70% non-collinear Slater exchange, whose spin part is scaled where a transition metal's spin would otherwise change. In tests that scaling itself lowered a state by up to 0.14 eV (2% of an ionisation energy), and which states had it isn't recorded. The shift can also miss much of a degenerate level's lowering, which matters most in small radicals of heavy metals. Adiabatic values and thresholds are for 0 K, with the same unscaled zero-point energies. Vertical ones have none. An affinity is positive where the anion lies below the neutral.", "neutrals_whose_search_was_refined_in_PBE0-D3(BJ)_in_dft": ["OCH3"]}, "checks_against_measurements": ["On 24 measured vertical ionisation energies of transition metals' compounds (d⁰ and d¹⁰ halides and oxides, metallocenes and two carbonyls), ωB97M-V is off by a mean of 0.22 eV (2.3%), which passes the limit of 5% that was set beforehand, as do its trends. It had no case like this one, so this counts as unchecked.", "On 23 measured adiabatic ionisation energies of transition metals' compounds (small oxides, carbonyls, Cp compounds and three monofluorides), ωB97M-V is off by a mean of 0.22 eV (2.9%), which passes the limit of 5% that was set beforehand, as do its trends. It had no case like this one, so this counts as unchecked.", "On 36 measured adiabatic electron affinities of transition metals' compounds (mostly oxides and carbonyls, with only two halides), ωB97M-V is off by a mean of 0.20 eV (9.8%), which passes the limit of 12% that was set beforehand, as do its trends. It had no case like this one, so this counts as unchecked.", "On 14 measured vertical detachment energies (two thirds of them of metal halides' closed-shell anions), ωB97M-V is off by a mean of 0.13 eV (2.7%), but that is too few to judge. It gave no value for 1 more. Its mean signed error is -2.0%, and its largest is 0.22 eV. Its differences between related molecules are 17% off, and 5 of the 5 that are clearly not zero have the right sign. The other methods' mean errors are PBE0-D3(BJ) 11.1% on 14, r²SCAN-D4 15.0% on 14, B2GP-PLYP-D3(BJ) 5.4% on 14, CCSD(T) 1.2% on 14.", "On 16 measured thresholds of dissociative ionisation (of halomethanes, three hydrides and three carbonyls), ωB97M-V is off by a mean of 0.25 eV (2.1%), which passes the limit of 3% that was set beforehand, as do its trends. It had no case like this one, so this counts as unchecked.", "Vertical affinities and the other thresholds have no check of their own."], "check_of_the_search": "120 of these molecules, of up to 25 atoms, were drawn at random and calculated again from other starts, with twice the search. Of 63 main-group ones, 59 kept their ionisation energies and adiabatic affinity within 0.05 eV (about 0.5% of an ionisation energy), and in 1 a value changed by over 0.2 eV or only one search found the ion. Of 57 with a transition metal, 54 kept their ionisation energies and adiabatic affinity within 0.05 eV (about 0.5% of an ionisation energy), and in none a value changed by over 0.2 eV or only one search found the ion.", "check_in_a_second_code": "Psi4 1.11 repeated ωB97M-V's single points for 56 small molecules drawn at random, from its own first guess and with no search for the electronic state. Of 99 adiabatic ionisation energies and affinities, 88 agree within 0.02 eV (about 0.2% of an ionisation energy, or 1% of an affinity), and 9 differ by over 0.1 eV. In 8 of those Psi4's total energies are the higher, as they would be if it stopped in a higher state. The median difference is 0.3 meV. ", "doubts": ["Some of these results are doubtful; see the notes after them."], "ionisation": {"vertical_ionisation_energy": {"eV": {"ωB97M-V": 6.81, "PBE0-D3(BJ)": 6.38, "r²SCAN-D4": 6.14, "B2GP-PLYP-D3(BJ)": 6.56, "CCSD(T)": 6.57}, "agreement": "They agree on its sign, and span 0.67 eV (10% of ωB97M-V's).", "of_which_eV": {"spin–orbit": 0.06}}, "adiabatic_ionisation_energy": {"eV": {"ωB97M-V": 6.76, "PBE0-D3(BJ)": 6.34, "r²SCAN-D4": 6.11, "B2GP-PLYP-D3(BJ)": 6.52, "CCSD(T)": 6.52}, "agreement": "They agree on its sign, and span 0.65 eV (10% of ωB97M-V's).", "of_which_eV": {"zero-point": 0.01, "spin–orbit": 0.06}}, "the_ion's_relaxation_from_the_neutral's_structure_in_ωB97M-V_eV": -0.06, "the_orbital_that_is_emptied_in_ωB97M-V": {"percent_on": {"W 6s": 65, "W 5d": 33}, "rms_radius_Å": 1.8, "without_that_electron_it_is_a": "quartet"}}, "attachment": {"adiabatic_electron_affinity": {"eV": {"ωB97M-V": -0.01, "PBE0-D3(BJ)": 0.07, "r²SCAN-D4": 0.12, "B2GP-PLYP-D3(BJ)": -0.11, "CCSD(T)": 0.07}, "agreement": "They disagree on its sign, and span 0.23 eV.", "of_which_eV": {"zero-point": 0.08, "spin–orbit": -0.06}}, "anion's_vertical_detachment_energy": {"eV": {"ωB97M-V": 0.84, "PBE0-D3(BJ)": 0.98, "r²SCAN-D4": 0.86, "B2GP-PLYP-D3(BJ)": 0.81, "CCSD(T)": 0.93}, "agreement": "They agree on its sign, and span 0.17 eV (20% of ωB97M-V's).", "of_which_eV": {"spin–orbit": -0.28}}, "the_extra_electron's_orbital_in_the_relaxed_anion_in_ωB97M-V": {"percent_on": {"W 5d": 83, "O 2p": 10}, "rms_radius_Å": 1.5, "without_that_electron_it_is_a": "triplet"}, "notes": ["At the neutral's structure, W(OMe)2⁻ isn't bound in these calculations, so no vertical affinity is given.", "In ωB97M-V the anion lies above the neutral and a free electron, so it's at best metastable."]}, "breaking": {"a_threshold_is": "The least energy that an electron has to bring, for two parts at rest in their lowest forms. An ion can appear later than that, since no barrier or rate of breaking is calculated, and attachment happens only at the molecule's resonances, which aren't calculated either. A negative threshold means that the step gives out energy. To break a bond into neutrals or an ion pair, an electron usually has to excite the molecule first, which can take several eV more than the energy given. Only the breaks that are listed were calculated, and another, such as one within a ligand or the loss of H2 or HX, may need less.", "breaks": [{"parts": [{"species": "W(OMe)", "name": "methoxotungsten", "spins": {"W(OMe)": "quartet", "W(OMe)⁺": "quintet", "W(OMe)⁻": "quintet"}, "in_ωB97M-V_eV": {"adiabatic ionisation energy": 7.18, "adiabatic electron affinity": 0.74}}, {"species": "OCH3", "name": "methoxy radical", "spins": {"OCH3": "doublet", "OCH3⁺": "singlet", "OCH3⁻": "singlet"}, "in_ωB97M-V_eV": {"adiabatic ionisation energy, to OCH3⁺ (rearranged)": 7.17, "adiabatic electron affinity": 1.46}, "notes": ["OCH3⁺ has 1 stretched or broken C–H bond (1.89 Å) and 1 new O–H contact at a bonding distance (0.98 Å).", "In the search's def2-SVP, the lowest form with the neutral's bonds is a triplet 3.5 eV higher, which may not be a minimum."]}], "thresholds": [{"bond dissociation energy at 0 K": "W(OMe)2 → W(OMe) + OCH3", "eV": {"ωB97M-V": 5.16, "PBE0-D3(BJ)": 5.05, "r²SCAN-D4": 5.02, "B2GP-PLYP-D3(BJ)": 5.37, "CCSD(T)": 5.19}, "agreement": "They agree on its sign, and span 0.35 eV (7% of ωB97M-V's).", "of_which_eV": {"zero-point": -0.17, "spin–orbit": -0.16}}, {"dissociative ionisation": "e⁻ + W(OMe)2 → W(OMe)⁺ + OCH3 + 2 e⁻", "eV": {"ωB97M-V": 12.35, "PBE0-D3(BJ)": 11.86, "r²SCAN-D4": 11.69, "B2GP-PLYP-D3(BJ)": 12.37, "CCSD(T)": 12.3}, "agreement": "They agree on its sign, and span 0.68 eV (6% of ωB97M-V's).", "of_which_eV": {"zero-point": -0.17, "spin–orbit": 0.05}, "dissociation_energy_of_W(OMe)2⁺_into_these_in_ωB97M-V_eV": 5.59}, {"dissociative ionisation": "e⁻ + W(OMe)2 → W(OMe) + OCH3⁺ (rearranged) + 2 e⁻", "eV": {"ωB97M-V": 12.34, "PBE0-D3(BJ)": 12.41, "r²SCAN-D4": 12.46, "B2GP-PLYP-D3(BJ)": 12.55, "CCSD(T)": 12.34}, "agreement": "They agree on its sign, and span 0.21 eV (2% of ωB97M-V's).", "of_which_eV": {"zero-point": -0.06, "spin–orbit": -0.16}, "dissociation_energy_of_W(OMe)2⁺_into_these_in_ωB97M-V_eV": 5.58}, {"dissociative attachment": "e⁻ + W(OMe)2 → W(OMe)⁻ + OCH3", "eV": {"ωB97M-V": 4.42, "PBE0-D3(BJ)": 4.22, "r²SCAN-D4": 4.12, "B2GP-PLYP-D3(BJ)": 4.72, "CCSD(T)": 4.39}, "agreement": "They agree on its sign, and span 0.60 eV (14% of ωB97M-V's).", "of_which_eV": {"zero-point": -0.21, "spin–orbit": 0.06}, "dissociation_energy_of_W(OMe)2⁻_into_these_in_ωB97M-V_eV": 4.41}, {"dissociative attachment": "e⁻ + W(OMe)2 → W(OMe) + OCH3⁻", "eV": {"ωB97M-V": 3.7, "PBE0-D3(BJ)": 3.67, "r²SCAN-D4": 3.63, "B2GP-PLYP-D3(BJ)": 3.87, "CCSD(T)": 3.65}, "agreement": "They agree on its sign, and span 0.24 eV (6% of ωB97M-V's).", "of_which_eV": {"zero-point": -0.2, "spin–orbit": -0.16}, "dissociation_energy_of_W(OMe)2⁻_into_these_in_ωB97M-V_eV": 3.69}, {"ion pair": "e⁻ + W(OMe)2 → W(OMe)⁺ + OCH3⁻ + e⁻", "eV": {"ωB97M-V": 10.89, "PBE0-D3(BJ)": 10.48, "r²SCAN-D4": 10.31, "B2GP-PLYP-D3(BJ)": 10.87, "CCSD(T)": 10.76}, "agreement": "They agree on its sign, and span 0.58 eV (5% of ωB97M-V's).", "of_which_eV": {"zero-point": -0.19, "spin–orbit": 0.05}}]}], "notes": ["In ωB97M-V the lowest dissociative ionisation here is e⁻ + W(OMe)2 → W(OMe) + OCH3⁺ (rearranged) + 2 e⁻, at 12.34 eV. Another is lower in PBE0-D3(BJ), r²SCAN-D4, B2GP-PLYP-D3(BJ) and CCSD(T).", "Of the thresholds given, the lowest whose ion keeps its own bonds is e⁻ + W(OMe)2 → W(OMe)⁺ + OCH3 + 2 e⁻, at 12.35 eV.", "In ωB97M-V the lowest dissociative attachment here is e⁻ + W(OMe)2 → W(OMe) + OCH3⁻, at 3.70 eV. It's the lowest in the other methods too."]}, "structures": [{"species": "W(OMe)2", "spin": "triplet", "⟨S²⟩_in_ωB97M-V": 2.01, "spins_relaxed": ["singlet", "triplet", "quintet"], "electronic_energies_of_other_low_spins_over_this_one_eV": {"singlet": {"ωB97M-V": 0.35, "PBE0-D3(BJ)": 0.25, "r²SCAN-D4": -0.12, "B2GP-PLYP-D3(BJ)": 0.28, "note": "This is a mixture of spins (⟨S²⟩ is 1.00 in ωB97M-V), so the pure singlet's gap may differ much. It's probably about twice as large."}}, "starts_relaxed": {"by the learned potential": 74, "by DFT": 3}, "in_ωB97X-D3(BJ)": {"parts": [{"part": "W", "count": 1, "Hirshfeld_charge_e": 0.18, "Hirshfeld_spin": 2.02}, {"part": "OMe", "count": 2, "distances_Å": {"W–O": 1.823}, "Hirshfeld_charge_e": -0.09, "Hirshfeld_spin": -0.01}], "angles_degrees": {"O–W–O": [180]}, "zero_point_energy_eV": 2.297, "atoms_Å": "W 0.000 0.000 0.000; C -0.233 0.339 -3.198; O -0.131 0.190 -1.808; H -1.200 -0.043 -3.536; H -0.149 1.397 -3.459; H 0.569 -0.220 -3.685; C 0.220 -0.341 3.198; O 0.125 -0.194 1.808; H -0.056 -1.361 3.477; H 1.245 -0.142 3.518; H -0.457 0.364 3.687"}}, {"species": "W(OMe)2⁺", "spin": "quartet", "⟨S²⟩_in_ωB97M-V": 3.77, "spins_relaxed": ["doublet", "quartet"], "starts_relaxed": {"by the learned potential": 40, "by DFT": 5}, "in_ωB97X-D3(BJ)": {"parts": [{"part": "W", "count": 1, "Hirshfeld_charge_e": 0.86, "Hirshfeld_spin": 3.01}, {"part": "OMe", "count": 2, "distances_Å": {"W–O": 1.801}, "Hirshfeld_charge_e": 0.07, "Hirshfeld_spin": -0.01}], "angles_degrees": {"O–W–O": [179]}, "zero_point_energy_eV": 2.309, "atoms_Å": "W 0.000 0.000 0.000; C 2.751 -1.689 0.151; O 1.538 -0.935 0.075; H 3.154 -1.586 1.158; H 2.518 -2.731 -0.065; H 3.447 -1.289 -0.585; C -2.782 1.641 -0.087; O -1.548 0.920 -0.055; H -3.587 0.951 0.163; H -2.725 2.447 0.644; H -2.917 2.042 -1.092"}}, {"species": "W(OMe)2⁻", "spin": "quartet", "⟨S²⟩_in_ωB97M-V": 3.79, "spins_relaxed": ["doublet", "quartet", "sextet"], "electronic_energies_of_other_low_spins_over_this_one_eV": {"doublet": {"ωB97M-V": 0.28, "PBE0-D3(BJ)": 0.23, "r²SCAN-D4": 0.1, "B2GP-PLYP-D3(BJ)": 0.09}}, "starts_relaxed": {"by the learned potential": 60, "by DFT": 6}, "in_ωB97X-D3(BJ)": {"parts": [{"part": "W", "count": 1, "Hirshfeld_charge_e": -0.19, "Hirshfeld_spin": 2.84}, {"part": "OMe", "count": 2, "distances_Å": {"W–O": 1.963}, "Hirshfeld_charge_e": -0.41, "Hirshfeld_spin": 0.08}], "angles_degrees": {"O–W–O": [174]}, "zero_point_energy_eV": 2.217, "atoms_Å": "W 0.000 0.000 0.000; C 0.969 1.465 -2.517; O 0.380 0.371 -1.890; H 1.884 1.160 -3.050; H 0.283 1.898 -3.264; H 1.245 2.267 -1.816; C -0.246 0.079 3.059; O -0.432 -0.554 1.833; H 0.208 1.077 2.964; H -1.208 0.201 3.581; H 0.409 -0.522 3.710"}}], "notes_on_the_results": {"doubts": ["The methods disagree on the spin of W(OMe)2: the singlet is lower in r²SCAN-D4, by up to 0.12 eV. The relaxed W(OMe)2 is taken as the triplet in every method.", "The methods disagree on the spin of W(OMe): the sextet is lower in PBE0-D3(BJ) and r²SCAN-D4, by up to 0.33 eV. The relaxed W(OMe) is taken as the quartet in every method."]}, "run_times": ["search over shapes, conformers and spins, with the learned potential OrbMol-v2, 2 runs (6 to 11 atoms): 29 to 38 s each on 4 vCPUs (AMD EPYC).", "ωB97X-D3(BJ) relaxations of a neutral species, with its vibrations, and its single points in four functionals and with spin–orbit coupling, and its ions at that structure, its Hartree–Fock orbitals and its dipole in small fields, in PySCF (11 atoms): 902 s on 8 vCPUs (AMD EPYC).", "CCSD(T) in a quadruple-zeta basis, in PySCF, 5 runs (11 atoms): 1,081 to 2,587 s each on 16 vCPUs (AMD EPYC, Intel Xeon).", "search over the ions' shapes, conformers and spins, with the learned potential OrbMol-v2, 3 runs (5 to 11 atoms): 29 to 55 s each on 4 vCPUs (AMD EPYC).", "ωB97X-D3(BJ) relaxations of a cation, with its vibrations, and its single points in four functionals and with spin–orbit coupling, in PySCF (11 atoms): 797 s on 8 vCPUs (AMD EPYC).", "ωB97X-D3(BJ) relaxations of an anion, with its vibrations, and its single points in four functionals and with spin–orbit coupling, in PySCF (11 atoms): 1,042 s on 8 vCPUs (AMD EPYC).", "ωB97X-D3(BJ) relaxations of a neutral species, with its vibrations, and its single points in four functionals and with spin–orbit coupling, and its ions at that structure, its Hartree–Fock orbitals and its dipole in small fields, in PySCF, 2 runs (5 to 6 atoms): 64 to 1,200 s each on 4 vCPUs (AMD EPYC).", "CCSD(T) in a quadruple-zeta basis, in PySCF, 6 runs (6 atoms): 169 to 361 s each on 8 vCPUs (AMD EPYC).", "ωB97X-D3(BJ) relaxations of a cation, with its vibrations, and its single points in four functionals and with spin–orbit coupling, in PySCF, 2 runs (5 to 6 atoms): 71 to 689 s each on 4 vCPUs (AMD EPYC).", "ωB97X-D3(BJ) relaxations of an anion, with its vibrations, and its single points in four functionals and with spin–orbit coupling, in PySCF, 2 runs (5 to 6 atoms): 70 to 753 s each on 4 vCPUs (AMD EPYC).", "CCSD(T) in a quadruple-zeta basis, in PySCF, 3 runs (5 atoms): 11 to 30 s each on 4 vCPUs (AMD EPYC)."]}